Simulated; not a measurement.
{"formula": "Sc3Pt2Au", "space_group": "P4/mmm", "property": "Bader charges", "method": {"name": "r²SCAN, with Bader's analysis of the density", "program": "our DFT code", "known_error": "In our tests on over 100 crystals, our DFT code's and VASP's mean charges of an element differed by 0.01 e in the median, and by about 0.3 e at most, in perchlorates, where our DFT code's match a calculation with all the electrons."}, "notes": ["A Bader charge is not an oxidation state: in a salt it's usually smaller, and in an alloy it also counts how the atoms share the space.", "Our own script averages the atoms' charges, and gives any maximum of the density on a bond between two like atoms of a non-metal or metalloid to those atoms.", "Electrons between the atoms, as in an electride, count as an atom's unless the density has a maximum there.", "The values leave out spin–orbit coupling."], "values": {"mean_charges_e": {"Sc": 1.68, "Pt": -1.76, "Au": -1.51}, "mean_basin_volumes_Å3": {"Sc": 10.4, "Pt": 25.9, "Au": 26.7}}, "structure": {"cell": {"a": 3.296, "c": 10.082}, "sites": [["Sc", "1a", 0, 0, 0], ["Sc", "2g", 0, 0, 0.3236], ["Pt", "2h", 0.5, 0.5, 0.1621], ["Au", "1d", 0.5, 0.5, 0.5]], "relaxed_in": "r²SCAN", "starting_structure": "a calculated one from the Alexandria database"}, "ground_state": {"method": "r²SCAN", "program": "our DFT code", "energy_above_hull_meV_per_atom": 7, "magnetic_order": "none"}, "run_times": {"this_property": ["Our DFT code, r²SCAN single point with Bader charges (6 atoms, 768 k-points): 15 s on 4 vCPUs (AMD EPYC)."]}}